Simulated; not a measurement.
{"formula": "La2CrAl3", "space_group": "R-3m", "property": "orbital make-up of the electronic states", "method": {"name": "r²SCAN, with Löwdin's projections of the states", "program": "our DFT code", "known_error": "In our tests on 61 crystals, our DFT code and VASP agreed within 0.05 eV on a centre and 1 point on a share nine times in ten, but another choice of orbitals often changes a share by 10 to 60% of itself, and typically moves a centre by 0.1 eV, or by 0.3 for an early metal's d and 0.7 for a metal's p."}, "notes": ["Our DFT code projects the states on free atoms' orbitals, made orthogonal by Löwdin's method, and our own script averages over energy, so counts and shares are approximate.", "A shell's centre is the mean energy of the middle 80% of its filled states, over all its element's atoms, and its marks are the means around their 10% and 90% points. Its count includes its share of the bonds, so a formally empty shell has one too.", "Energies are from the Fermi level, and states are counted down to −12 eV, or −17 for La 5d, Cr 3d and Al 3p. A shell may have gaps between its marks, so its centre is a mean and needn't be a level. Weight in a distant band can pull a mark far out, and the centre too.", "Densities of states are of both spins, and are converged to about 5%, except beside narrow peaks and in dips. Those at the Fermi level are averaged over about 0.1 eV, so beside a steep edge they take in its tail.", "The rest of the states lies in shells that aren't named, such as most elements' outer s, or in no orbital, as between the atoms. Most metals' empty p shells aren't projected on, so their neighbours' counts and shares take in part of that weight.", "The d shell of La is wide enough to take in part of the neighbours' states, so its weight in the filled states and at the Fermi level can be too high.", "The f shell of La is empty in the free atom, so its count is mixed in from other states, and its weight in the filled states and at the Fermi level depends much on the projection.", "The remaining notes are on the crystal's structure and ground state.", "r²SCAN puts the magnetic metals Cr, Fe and Co too low in energy beside many of their compounds, so one that has been made can seem unstable, most of all where that element is among its competing phases.", "r²SCAN can give a metal moments that are too large, or that the real one lacks, and can choose the wrong order."], "values": {"filled_shells": {"La 5d": {"electrons_per_atom": 2.4, "centre_eV": -2.13, "lower_mark_eV": -5.4, "upper_mark_eV": -0.5}, "La 4f": {"electrons_per_atom": 0.2, "centre_eV": -1.44, "lower_mark_eV": -3.7, "upper_mark_eV": -0.3}, "Cr 3d": {"electrons_per_atom": 4.8, "centre_eV": -2.24, "lower_mark_eV": -3.3, "upper_mark_eV": -1.2}, "Al 3p": {"electrons_per_atom": 2.1, "centre_eV": -2.55, "lower_mark_eV": -6.1, "upper_mark_eV": -0.8}}, "states_at_the_fermi_level_per_eV_per_atom": 0.5, "mean_states_per_eV_per_atom_in_ranges_from_the_fermi_level": {"−1.5 to 0 eV": 0.57, "−0.3 to 0 eV": 0.3, "0 to 0.3 eV": 0.63, "0 to 1.5 eV": 0.94}, "shares_at_the_fermi_level_percent": {"La 5d": 45, "Al 3p": 22, "Cr 3d": 14, "La 4f": 7, "the rest": 12}, "states_at_the_fermi_level_per_eV_per_atom_of_its_element": {"La 5d": 0.68, "La 4f": 0.1, "Cr 3d": 0.42, "Al 3p": 0.22}}, "structure": {"cell": {"a": 5.842, "c": 13.706}, "sites": [["La", "6c", 0, 0, 0.3793], ["Cr", "3a", 0, 0, 0], ["Al", "9d", 0.5, 0, 0.5]], "relaxed_in": "r²SCAN", "starting_structure": "a guess, made by putting other elements into a structure that a learned potential had relaxed, and scaling its cell"}, "ground_state": {"method": "r²SCAN", "program": "our DFT code", "energy_above_hull_meV_per_atom": 29, "magnetic_order": "antiferromagnetic"}, "notes_on_the_results": {"notes": ["Within 1.5 eV of the Fermi level the density of states, per eV and atom and averaged over about 0.1 eV, is highest (1.33) at +1.45 eV. Within 1.5 eV of the Fermi level it is lowest (0.24) at −0.25 eV."]}, "run_times": {"this_property": ["Our DFT code, r²SCAN single point with density of states (12 atoms, 7×7×7 k-mesh, 13×13×13 k-mesh for the density of states, spin-polarised): 63 s on 16 vCPUs (AMD EPYC)."]}}